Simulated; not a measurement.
{"formula": "Hf3Ge2", "space_group": "P4/mbm", "property": "relaxed structure and ground state", "method": {"name": "PBE+D3", "program": "dft", "in_general": "The crystal is relaxed with density functional theory in a plane-wave PAW code, using PBE+D3, with spin. That is PBE, a GGA functional, with the D3(BJ) correction for dispersion forces. DFT starts from a learned potential's guess (PET-MAD or PET-OMat) where that lies near the starting structure, and from the starting structure too where the guess goes far. A few collinear magnetic orders are tried wherever a moment survives, and the relaxation keeps the starting symmetry unless such an order lowers it. All this is at 0 K, for perfectly ordered crystals, without zero-point energy, spin–orbit coupling or a Hubbard U."}, "values": {"volume_Å3_per_atom": 18.45, "density_g_per_cm3": 12.25, "formation_energy_eV_per_atom": -0.765, "band_gap_eV": 0.0, "magnetic_order": "none"}, "structure": {"cell": {"a": 7.096, "c": 3.665}, "sites": [["Hf", "2a", 0, 0, 0], ["Hf", "4h", 0.1705, 0.6705, 0.5], ["Ge", "4g", 0.3697, 0.8697, 0]], "relaxed_in": "PBE+D3", "starting_structure": "a calculated one from the Materials Project", "before_relaxation": {"space_group": "P4/mbm", "cell": {"a": 7.1, "c": 3.701}, "sites": [["Hf", "2a", 0, 0, 0], ["Hf", "4h", 0.17, 0.67, 0.5], ["Ge", "4g", 0.3695, 0.8695, 0]]}}, "notes_on_the_results": {"notes": ["Relaxed Hf₃Ge₂: space group P4/mbm, 10 atoms in the primitive cell, 18.45 Å³ per atom, 12.25 g/cm³", "Neighbours: Hf1 has 4 Ge at 2.78 Å and 10 Hf (8 at 3.21 and 2 at 3.67 Å). Hf2 has 6 Ge (2 at 2.71 and 4 at 2.83 Å) and 5 Hf (4 at 3.21 and 1 at 3.42 Å). Ge has 1 Ge at 2.62 Å and 8 Hf (2 at 2.71, 2 at 2.78 and 4 at 2.83 Å).", "Formation energy: −0.765 eV per atom, from hcp Hf (space group P6_3/mmc) and Ge (space group Fd-3m).", "Magnetism: no moments. No lower state came from starting with parallel or opposed spins.", "Band gap (PBE+D3): none, so it is a metal. The density of states at the Fermi level, averaged over about 0.1 eV, is 0.69 per eV per atom."]}, "run_times": {"this_calculation": ["PBE+D3 single point, 11 runs: from 6 s (10 atoms, 180 k-points, light settings) to 44 s (20 atoms, 96 k-points, spin-polarised, light settings) on 4 vCPUs (AMD EPYC), summing to 3.4 min.", "PBE+D3 single point (20 atoms, 96 k-points, spin-polarised, light settings): 13 s on 16 vCPUs (Intel Xeon).", "PBE+D3 relaxation (10 atoms, 192 k-points, 5 steps): 10 s on 4 vCPUs (AMD EPYC).", "PBE+D3 relaxation (10 atoms, 450 k-points, 4 steps): 9 s on 16 vCPUs (AMD EPYC).", "PBE+D3 single point with band energies (10 atoms, 224 k-points, bands at 138 k-points): 18 s on 4 vCPUs (AMD EPYC).", "s-dftd3, D3 dispersion energies at several volumes (10 atoms): 1 s on 4 vCPUs (Intel Xeon).", "Together these used 22 vCPU-minutes."]}}